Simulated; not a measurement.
{"formula": "Sr3Rh8B6", "space_group": "Fmmm", "property": "surface energy and work function", "of": {"face": "(0 0 1)", "terminations": ["SrB2, with 3 Rh at 1.45 Å beneath it as cut", "3 Rh, with 2 B at 1.43 Å beneath it as cut"]}, "method": {"name": "r²SCAN on a slab", "program": "dft", "known_error": "In our r²SCAN tests, work functions were 0.2 eV too low on average and up to 0.7 (37 faces of 16 crystals), and five elements' mean surface energies within 21% of measurement; compounds' are untested."}, "notes": ["The surface stress is rough: in our test on one face of a metal, it went from 0.8 to 1.9 N/m with the mesh and the thickness.", "The cut breaks 21.6 Rh–B (2.18 to 2.21 Å), 21.6 Sr–Rh (3.16 to 3.20 Å), 10.8 Rh–Rh (2.88 to 2.97 Å) and 3.6 Sr–Sr (3.13 Å) bonds per nm², for the two new faces together.", "The slab's two sides differ, so its energy and stress are their means, and any pair of numbers is in the order of the terminations.", "The slab is bare and stoichiometric. A learned potential (PET-OMat) chose its cut and starting positions, from which r²SCAN relaxed it, with its middle held. A reconstruction may have been missed, and no other thickness was tried."], "values": {"mean_surface_energy_J_per_m2": 1.99, "work_function_eV": [1.3, 4.2], "mean_tensile_surface_stress_averaged_over_directions_N_per_m": 0.1, "outer_atoms_move_out_from_slab_middle_A": [{"Sr": 0.33, "B": -0.23}, {"Rh": -0.18}]}, "structure": {"cell": {"a": 5.578, "b": 9.961, "c": 17.099}, "sites": [["Sr", "4a", 0, 0, 0], ["Sr", "8i", 0, 0, 0.1833], ["Rh", "8f", 0.25, 0.25, 0.25], ["Rh", "8i", 0, 0, 0.4132], ["Rh", "16j", 0.25, 0.25, 0.0842], ["B", "8h", 0, 0.3358, 0], ["B", "16m", 0, 0.1655, 0.331]], "relaxed_in": "r²SCAN", "starting_structure": "a measured one from the Crystallography Open Database", "slab": {"atoms": 34, "thickness_A": 17.1, "surface_cell": {"a": 5.58, "b": 5.71, "gamma": 60.8}}}, "ground_state": {"method": "r²SCAN", "program": "dft", "energy_above_hull_meV_per_atom": 0, "magnetic_order": "none"}, "notes_on_the_results": {"notes": ["Another cut of this face gives 1.88 J/m²."]}, "run_times": {"this_property": ["The learned potential PET-OMat, first guess at the structure, which DFT may not use (17 atoms): 11 s on 4 vCPUs (AMD EPYC).", "The learned potential PET-OMat, screening and relaxations of candidate slabs, 4 runs: from 46 s (at most 184 atoms, 1 face) to 6.0 min (at most 112 atoms, 13 faces) on 16 vCPUs, summing to 9.5 min.", "r²SCAN relaxation in a fixed cell, 6 runs (cell with vacuum): from 60 s (34 atoms, 49 k-points, 6 steps) to 7.5 min (102 atoms, 20 k-points, 6 steps) on 16 vCPUs (AMD EPYC), summing to 19 min.", "r²SCAN single point, 11 runs: from 29 s (17 atoms, 800 k-points) to 6.7 min (102 atoms, 35 k-points, cell with vacuum) on 16 vCPUs (AMD EPYC), summing to 25 min.", "Together these used 14 vCPU-hours.", "These runs were for 6 cuts of its faces together."]}}